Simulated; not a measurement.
{"material": "amorphous Ga₇₈Al₁₅In₇ oxide", "family": "amorphous oxide semiconductors", "design": {"base": "Ga", "second": "In", "second_percent": 7, "third": "Al", "third_percent": 15, "fourth": null, "fourth_percent": 0}, "nominal_atomic_percent": {"Al": 6.0, "Ga": 31.2, "In": 2.8, "O": 60.0}, "method": "The learned potential PET-MAD-S 1.6 cooled 6 melts of about 100 atoms (starting temperature 2900 to 3300 K) at 64 to 72 K/ps, with its pressure corrected to DFT's, to 45% of their starting temperature, and then to 300 K in a few ps. r²SCAN+rVV10 then relaxed each glass's atoms and volume at 0 K. Springs kept the hot anions from pairing. So fast a quench leaves more disorder than a real glass has, and the composition may really crystallise or unmix. VASP then calculated the cells in r²SCAN+rVV10 at one k-point, without spin. A cell counts as relaxed if no force is over 0.15 eV/Å. A learned potential proposes how the ions follow a strain or a field, and directions in which it slides are pinned. That can leave one cell's modulus a fifth too high. The moduli are Voigt's averages, an upper bound. Neighbours are counted within 1.32 times the cation's usual distance to its three nearest anions, and their means are over the cations. The mean bond length averages each kind of bond's median. The formation energy is from the elements' crystals and molecules, whose runs had their own cutoff and k-meshes, with no correction. The electrons' responses are plain r²SCAN's. The spectrum is of independent electrons on a finer mesh, with the empty bands raised by HSE06's shift. Tauc's line is fitted where α is 30,000 to 200,000 per cm, and no gap is given where it ends well below the cells' lowest transitions. The index is at 633 nm, from ε∞ in a finite field, with that spectrum's dispersion.", "check_against_measurements": {"summary": "Against measurements on dense films and bulk glasses of oxides and oxynitrides, this method's mean error, and its root-mean-square error in a change, were: density 1% low and 5% (45 cases); Young's modulus 18% low and 21% (29 cases); index 1% high and 3% (34 cases); dielectric constant κ 3% low and 37% (76 cases); Tauc gap 13% low and 23% (31 cases, and 1 with no value). Over amorphous materials of all sorts, they were 1% high and 2% for 50 bond lengths, and 1% high and 13% for 53 coordination numbers. No formation energy or thermal conductivity was compared.", "properties": {"density": {"bar": "met", "least_change_taken_as_resolved": "12%"}, "Young's modulus": {"bar": "missed, with an error in a change of 21% (23% among films), against a bar of 11% and 64% for predicting no change", "least_change_taken_as_resolved": "26%"}, "refractive index": {"bar": "missed, with an error in a change of 4.1% among films, against a bar of 3.5% and 19% for predicting no change", "least_change_taken_as_resolved": "7%"}, "dielectric constant κ": {"bar": "missed, with an error in a change of 37% (45% among films), against a bar of 15% and 90% for predicting no change", "least_change_taken_as_resolved": "57%"}, "mean bond length": {"bar": "missed, with an error in a change of 2.7% among films, against a bar of 2% and 22% for predicting no change", "least_change_taken_as_resolved": "4%"}, "mean coordination number": {"bar": "missed, with an error in a change of 13% (15% among films), against a bar of 10% and 69% for predicting no change", "least_change_taken_as_resolved": "17%"}}}, "density_g_per_cm3": {"mean": 5.063, "standard_error": 0.045, "cells": 6}, "youngs_modulus_gpa": {"mean": 119.37, "standard_error": 4.232, "cells": 6}, "refractive_index": {"mean": 1.864, "standard_error": 0.008, "cells": 4}, "static_dielectric_constant": {"mean": 10.901, "standard_error": 0.325, "cells": 4}, "mean_coordination": {"mean": 4.625, "standard_error": 0.029, "cells": 6}, "mean_bond_length_angstrom": {"mean": 1.899, "standard_error": 0.003, "cells": 6}, "formation_energy_ev_per_atom": {"mean": -2.164, "standard_error": 0.003, "cells": 6}, "reuss_lower_bound_on_youngs_modulus_gpa": 111.992, "neighbours": {"Al": {"O": {"number": 4.611, "median_distance_angstrom": 1.805}}, "Ga": {"O": {"number": 4.556, "median_distance_angstrom": 1.891}}, "In": {"O": {"number": 5.412, "median_distance_angstrom": 2.142}}, "O": {"Al": {"number": 0.461, "median_distance_angstrom": 1.805}, "Ga": {"number": 2.367, "median_distance_angstrom": 1.891}, "In": {"number": 0.256, "median_distance_angstrom": 2.142}}}, "notes_on_the_results": {"remarks": ["HSE06's highest filled and lowest empty levels at Γ, which may be a defect's, lie 3.70, 3.39, 3.54, 3.59 eV apart in the cells. It puts the six levels on each side of the gap 1.23 eV further apart, on average, than r²SCAN does.", "No Tauc gap is given, since the fitted line ends below the cells' lowest transitions.", "The cells' own indices are 1.854, 1.871, 1.883, 1.846, and those cells' mean density is 5.034 g/cm³."]}, "run_times": ["melt and quench on the learned potential PET-MAD-S 1.6 (with VASP's single points, to correct its pressure), 6 runs (100 atoms): 1,665 to 3,563 s each on 16 vCPUs (AMD EPYC, Intel Xeon).", "r²SCAN+rVV10 relaxation in VASP, 6 runs (100 atoms): 539 to 3,284 s each on 16 vCPUs (AMD EPYC, Intel Xeon).", "r²SCAN response to a field in VASP, 4 runs (100 atoms): 1,036 to 2,867 s each on 16 vCPUs (AMD EPYC, Intel Xeon).", "r²SCAN+rVV10 force constants in VASP, 4 runs (100 atoms): 1,039 to 1,679 s each on 16 vCPUs (Intel Xeon).", "r²SCAN+rVV10 elastic constants in VASP, 6 runs (100 atoms): 1,708 to 2,750 s each on 16 vCPUs (AMD EPYC, Intel Xeon).", "HSE06 levels in VASP, 4 runs (100 atoms): 248 to 501 s each on 16 vCPUs (AMD EPYC).", "r²SCAN optical spectrum in VASP, 4 runs (100 atoms): 1,037 to 1,735 s each on 16 vCPUs (AMD EPYC, Intel Xeon)."]}